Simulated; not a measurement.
{"formula": "Ga4As3P", "space_group": "P-43m", "property": "vacancy", "of": {"defect": "P vacancy", "charge": 0}, "method": {"name": "r²SCAN supercell, relaxed in a fixed cell", "program": "dft", "known_error": "In 25 pure metals the vacancy's energy was 0.3 eV from the measured one on average and up to 1.1 eV off, and five vacancies other than O's in compounds with a gap were 0.2 to 1.1 eV too low; no alloy or metallic compound was checked, and of magnetic compounds only two oxides, whose O vacancies were 0.3 and 0.9 eV too high."}, "notes": ["It is in a supercell of 64 atoms that repeats every 11.2 Å.", "In the compound the chemical potential of P is at most its element's, and wherever it is lower, the vacancy costs less by as much.", "Only the neutral defect was calculated, though in a crystal with a gap a charged one may cost less.", "The remaining notes are on the crystal's structure and ground state.", "The gap in r²SCAN is typically 20 to 30% too narrow, by our tests."], "values": {"formation_energy_with_its_atom_put_in_its_element_eV": 4.04, "the_same_with_no_atom_moved_eV": 4.22, "element_as": "black P (space group Cmce; measured enthalpies start from red P or else from white P, which lies higher)", "change_of_net_moment_muB": 0.9}, "structure": {"cell": {"a": 5.611}, "sites": [["Ga", "4e", 0.2457, 0.2457, 0.2457], ["As", "3c", 0, 0.5, 0.5], ["P", "1a", 0, 0, 0]], "relaxed_in": "r²SCAN", "starting_structure": "an ordered model of a disordered alloy, made by putting other elements into a structure from the Materials Project or the Crystallography Open Database and relaxing it with the learned potential PET-OMat"}, "ground_state": {"method": "r²SCAN", "program": "dft", "energy_above_hull_meV_per_atom": 5, "magnetic_order": "none"}, "notes_on_the_results": {"notes": ["Relaxing moves the nearest atoms: 4 Ga by 0.20 Å inwards on average.", "The crystal's gap in r²SCAN is 1.28 eV, and the vacancy leaves 1.0 electrons in it, about 0.6 eV above the valence band (from 0.5 to 1.4 eV in this cell), and 3.0 empty states in it, about 0.9 eV above the valence band (from 0.5 to 1.4 eV in this cell). Further empty levels lie down to about 0.1 eV under the conduction band.", "A learned potential (PET-OMat) gave DFT its first guess. It also pushed the atoms around this vacancy to look for other minima, and the lowest that it reached in that way led DFT to the same energy as another starting structure."]}, "run_times": {"this_property": ["The learned potential PET-OMat, relaxations of a supercell with a vacancy (63 atoms, 1 defect position): 29 s on 16 vCPUs (Intel Xeon).", "r²SCAN relaxation in a fixed cell, 5 runs (4 k-points): from 11 s (64 atoms, 4 steps) to 35 s (63 atoms, 8 steps) on 16 vCPUs (AMD EPYC), summing to 1.9 min.", "r²SCAN single point, 4 runs (63 atoms, spin-polarised): from 24 s (4 k-points) to 52 s (3×3×3 k-mesh) on 16 vCPUs (AMD EPYC), summing to 2.5 min.", "r²SCAN single point, 5 runs: from 6 s (8 atoms, 32 k-points) to 65 s (63 atoms, 4 k-points, spin-polarised) on 4 vCPUs (AMD EPYC), summing to 3.2 min.", "Together these used 90 vCPU-minutes.", "Its runs, timed or not, include those on the perfect crystal, but not any shared ones behind its element's energy."]}}